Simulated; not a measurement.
{"formula": "CaMgMnO4F", "space_group": "C2/c", "property": "electric field gradients and quadrupole couplings", "method": {"name": "r²SCAN+U (U = 1.7 eV on Mn)", "program": "dft", "known_error": "In our tests on 74 crystals, none a known magnet or with a U, 83 quadrupole couplings lay typically 10% from the measured ones, but small ones can be far off, and in four salts with nearly degenerate d orbitals Fe's Mössbauer splittings were mostly 1.6 to 3 times too large."}, "notes": ["The gradients are for atoms at rest. Vzz is the tensor's principal value of largest size. A coupling is the size of eQVzz/h, for the isotope's tabulated quadrupole moment Q (Stone, IAEA, INDC(NDS)-0833, 2021). A site's number counts its element's sites in the structure's order.", "The gradients are those of the magnetic state, whose order, uneven filling of the orbitals or slight distortion can give a site a gradient or an asymmetry that the structure's symmetry forbids. Where it makes a site's atoms differ, the largest is given. An NQR line leaves out the hyperfine field of that order, which would split it.", "The remaining notes are on the crystal's structure and ground state.", "In our tests on oxides, the gap in r²SCAN with a U missed measured ones by 0.5 eV on average, and was about as often too wide as too narrow.", "r²SCAN+U can choose the wrong magnetic order, or give one to a crystal that really has none."], "caution": "The crystal's structure or ground state is in some doubt; see the notes after the results.", "structure": {"cell": {"a": 6.714, "b": 8.922, "c": 7.041, "beta": 113.38}, "sites": [["Ca", "4e", 0, 0.3329, 0.25], ["Mg", "4a", 0, 0, 0], ["Mn", "4e", 0, 0.6792, 0.25], ["O", "8f", 0.1142, 0.2156, 0.6189], ["O", "8f", 0.1774, 0.439, 0.9209], ["F", "4e", 0, 0.0807, 0.25]], "relaxed_in": "r²SCAN+U (U = 1.7 eV on Mn)", "starting_structure": "a calculated one from the Open Quantum Materials Database"}, "values": {"sites": {"Ca": {"Vzz_1e21_V_per_m2": 4.89, "asymmetry": 0.19, "isotope": "43Ca", "quadrupole_coupling_size_MHz": 4.82, "highest_NQR_line_MHz": 1.03}, "Mg": {"Vzz_1e21_V_per_m2": -1.61, "asymmetry": 0.28, "isotope": "25Mg", "quadrupole_coupling_size_MHz": 7.72, "highest_NQR_line_MHz": 2.28}, "Mn": {"Vzz_1e21_V_per_m2": 2.11, "asymmetry": 0.14, "Vzz_axis": "at 49° to its shortest bond (to O)", "isotope": "55Mn", "quadrupole_coupling_size_MHz": 16.8, "highest_NQR_line_MHz": 5.02}, "O1": {"Vzz_1e21_V_per_m2": 7.72, "asymmetry": 0.06, "isotope": "17O", "quadrupole_coupling_size_MHz": 4.78, "highest_NQR_line_MHz": 1.43}, "O2": {"Vzz_1e21_V_per_m2": 8.3, "asymmetry": 0.08, "isotope": "17O", "quadrupole_coupling_size_MHz": 5.14, "highest_NQR_line_MHz": 1.54}, "F": {"Vzz_1e21_V_per_m2": -3.54, "asymmetry": 0.61}}}, "ground_state": {"method": "r²SCAN+U", "program": "dft", "energy_above_hull_meV_per_atom": 91, "magnetic_order": "antiferromagnetic"}, "notes_on_the_results": {"notes": ["By Löwdin's projections, Mn's d orbitals hold 5.06 electrons, and dxy + dx²−y² − (dxz + dyz)/2 − dz² is −0.02, with z along the axis of Vzz. These counts move charge from anions to cations, so they compare only between sites with like neighbours, and to about 0.03 electron. A positive imbalance makes Vzz more positive, but uneven p orbitals, which aren't counted, often outweigh it.", "The remaining notes are on the crystal's structure and ground state.", "The electrons with a U may settle in several states, and this is the lowest that a search found in this cell."]}, "run_times": {"this_property": ["r²SCAN+U single point with electric field gradients (16 atoms, 245 k-points, spin-polarised): 40 s on 16 vCPUs (AMD EPYC).", "r²SCAN+U single point (16 atoms, 245 k-points, spin-polarised): 60 s on 16 vCPUs (AMD EPYC).", "Together these used 27 vCPU-minutes."]}}